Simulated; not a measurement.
{"formula": "K2LiV5O14·5H2O", "space_group": "P-1", "property": "effective masses", "method": {"name": "r²SCAN without spin–orbit coupling or phonons, as the bare bands' conductivity masses, averaged over each edge's carriers at 300 K", "program": "The DFT code and BoltzTraP2 26.3.1"}, "notes": ["A carrier's mass is the harmonic mean over directions.", "The distance to the next band is the least at one k-point, among the states within 0.1 eV of the edge.", "A density-of-states mass gives the effective density of states at 300 K, and can lie under the conductivity mass where a band isn't parabolic.", "Values are capped at 50 mₑ. A heavier mass is only rough, and the interpolation's noise can make it far too light.", "Coordinates of k are in the reciprocal axes of the conventional cell.", "The remaining notes are on the crystal's structure and ground state.", "In a chromate or an alkali metal's vanadate, the gap in r²SCAN can be too wide, as four were by 15 to 23% in our tests."], "caution": "Some of these results are doubtful; see the notes after them.", "structure": {"cell": {"a": 8.427, "b": 10.04, "c": 10.807, "alpha": 69.11, "beta": 87.24, "gamma": 67.45}, "sites": [["K", "2i", 0.1762, 0.2135, 0.4823], ["K", "2i", 0.2545, 0.8185, 0.9253], ["Li", "2i", 0.0603, 0.3399, 0.1283], ["V", "2i", 0.1681, 0.7922, 0.2733], ["V", "2i", 0.31, 0.4971, 0.5187], ["V", "2i", 0.3767, 0.7929, 0.5014], ["V", "2i", 0.4682, 0.1989, 0.7704], ["V", "2i", 0.4717, 0.5054, 0.2494], ["O", "2i", 0.0248, 0.1072, 0.7971], ["O", "2i", 0.0235, 0.4809, 0.2437], ["O", "2i", 0.0461, 0.7973, 0.7265], ["O", "2i", 0.0794, 0.1958, 0.0269], ["O", "2i", 0.1227, 0.6261, 0.4268], ["O", "2i", 0.1715, 0.8738, 0.4029], ["O", "2i", 0.1831, 0.485, 0.9879], ["O", "2i", 0.2478, 0.6371, 0.1999], ["O", "2i", 0.2639, 0.3616, 0.6477], ["O", "2i", 0.299, 0.8882, 0.1721], ["O", "2i", 0.3107, 0.1977, 0.2435], ["O", "2i", 0.3185, 0.6183, 0.6219], ["O", "2i", 0.3431, 0.8949, 0.5927], ["O", "2i", 0.3863, 0.0902, 0.8713], ["O", "2i", 0.3942, 0.376, 0.4138], ["O", "2i", 0.4316, 0.6244, 0.3942], ["O", "2i", 0.4419, 0.3544, 0.8393], ["O", "2i", 0.4842, 0.8783, 0.3657], ["O", "2i", 0.5006, 0.6016, 0.8387], ["H", "2i", 0.0033, 0.0929, 0.3273], ["H", "2i", 0.0786, 0.4596, 0.7239], ["H", "2i", 0.1036, 0.2147, 0.9355], ["H", "2i", 0.1005, 0.5351, 0.2336], ["H", "2i", 0.1405, 0.7461, 0.6824], ["H", "2i", 0.1686, 0.094, 0.0753], ["H", "2i", 0.2634, 0.4868, 0.0478], ["H", "2i", 0.2593, 0.4309, 0.9351], ["H", "2i", 0.3795, 0.0865, 0.2799], ["H", "2i", 0.3932, 0.2456, 0.2328]], "relaxed_in": "r²SCAN", "starting_structure": "a calculated one from the Materials Project"}, "values": {"electron_mass_mₑ": "over 50", "electron_masses_by_direction_mₑ": {"at 6° from c": "over 50", "at 25° from [1−10]": "over 50", "at 17° from [110]": "over 50"}, "electron_density_of_states_mass_mₑ": 20, "effective_density_of_conduction_states_at_300_K_per_cm3": 2.3e+21, "conduction_bottom_at": "zone-boundary point k = (0.5, 0.5, 0.5)", "distance_to_the_next_conduction_band_eV": 0.07, "hole_mass_mₑ": "over 50", "hole_masses_by_direction_mₑ": {"at 16° from [011]": "over 50", "at 13° from a": "over 50", "at 7° from [01−1]": "over 50"}, "hole_density_of_states_mass_mₑ": 20, "effective_density_of_valence_states_at_300_K_per_cm3": 2.2e+21, "valence_top_at": "Γ", "distance_to_the_next_valence_band_eV": 0.0}, "ground_state": {"method": "r²SCAN", "program": "dft", "energy_above_hull_meV_per_atom": 6, "magnetic_order": "none"}, "notes_on_the_results": {"notes": ["The conduction band comes within 0.02 eV of its bottom at Γ too.", "Electrons, whose edge lies at the zone-boundary point k = (0.5, 0.5, 0.5): 580 mₑ at 6° from c, 1900 at 25° from [1−10] and 6000 at 17° from [110], with a harmonic mean of 1200. Their band comes within 0.02 eV of that edge at Γ, where the gap counts as direct. Their density-of-states mass, with all bands and valleys, is 20.1 mₑ. At the edge's own wavevector, the next band lies 0.08 eV higher. Among the states within 0.1 eV of the edge, that vertical distance falls to about 0.07 eV.", "Holes, whose edge lies at Γ: 52 mₑ at 16° from [011], 71 at 13° from a and 100 at 7° from [01−1], with a harmonic mean of 69. Their density-of-states mass, with all bands and valleys, is 19.6 mₑ. At the edge's own wavevector, the next band lies 0.02 eV lower. Among the states within 0.1 eV of the edge, that vertical distance falls to zero.", "HSE06 puts the conduction bottom at zone-boundary point k = (0, 0, 0.5), so the electrons' masses may differ from these.", "HSE06 puts the valence top at zone-boundary point k = (0, 0, 0.5), so the holes' masses may differ from these."], "on_the_method": {"known_error": "We have no test on bands as narrow as its electrons' and holes', whose masses depend strongly on the functional, and whose real carriers often hop as small polarons."}}, "run_times": {"this_property": ["r²SCAN single point with band energies, 5 runs (74 atoms, 18 k-points): from 12 s (bands at 2 k-points) to 2.2 min (bands at 320 k-points) on 16 vCPUs (AMD EPYC), summing to 5.7 min.", "BoltzTraP2, band interpolation and Boltzmann transport (74 atoms, 14 bands, 58 irreducible k-points): 4 s on 4 vCPUs (AMD EPYC).", "Together these used 92 vCPU-minutes."]}}